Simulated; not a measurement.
{"material": "amorphous Fe₅₁Co₃₄Ta₁₅", "nominal_atomic_percent": {"Co": 34.0, "Fe": 51.0, "Ta": 15.0}, "how_its_cells_were_made": "The learned potential PET-OMat-S 1.0 cooled 4 melts of about 100 atoms (starting temperature 1800 to 2200 K) at 14 to 17 K/ps, with its pressure corrected to DFT's, to 45% of their starting temperature, and then to 300 K in a few ps. VASP, in r²SCAN at one k-point, with collinear spin from a ferromagnetic start, then relaxed each glass's atoms and volume at 0 K. So fast a quench leaves more disorder than a real glass has, and the composition may really crystallise or unmix.", "cell": "Number 3 of 4. One cell's values scatter about the glass's.", "atoms_in_the_cell": {"Co": 33, "Fe": 50, "Ta": 15}, "structure": {"method": "A learned potential's quench, relaxed in r²SCAN by VASP.", "cubic_cell_side_angstrom": 10.702, "positions_angstrom": {"Co": [[3.05, 6.76, 2.36], [6.45, 2.04, 7.61], [9.47, 10.39, 6.61], [3.26, 8.95, 9.79], [9.41, 9.33, 2.36], [10.36, 9.76, 8.7], [0.7, 2.72, 3.05], [1.41, 9.78, 6.26], [8.21, 6.08, 10.11], [1.24, 10.56, 2.24], [6.29, 10.37, 4.1], [2.88, 4.52, 9.05], [2.5, 0.99, 6.89], [3.98, 2.92, 10.38], [8.26, 9.03, 5.17], [3.94, 2.72, 7.68], [0.31, 4.02, 9.18], [8.62, 1.82, 6.58], [6.17, 7.96, 4.78], [5.36, 3.55, 1.69], [1.57, 3.65, 0.34], [2.02, 6.51, 10.51], [8.93, 10.34, 0.13], [4.51, 7.23, 0.34], [3.72, 9.44, 7.49], [10.04, 5.22, 3.03], [9.55, 7.45, 4.05], [7.38, 8.27, 2.92], [5.5, 8.66, 9.0], [8.65, 6.75, 1.87], [6.75, 10.63, 9.88], [7.77, 5.83, 3.99], [2.13, 2.15, 9.21]], "Fe": [[9.93, 3.26, 1.28], [3.77, 6.71, 8.72], [7.11, 10.33, 1.78], [9.71, 5.55, 5.5], [10.28, 5.43, 0.43], [5.78, 5.26, 10.47], [2.4, 8.82, 3.7], [5.67, 5.66, 5.36], [6.81, 7.87, 0.42], [1.46, 4.92, 2.24], [2.87, 2.64, 5.11], [10.58, 7.05, 9.34], [0.05, 9.59, 4.29], [3.98, 7.06, 4.5], [5.0, 8.42, 2.61], [10.08, 3.63, 6.86], [2.82, 0.4, 0.34], [8.01, 1.78, 0.43], [3.41, 5.18, 6.35], [5.71, 6.1, 2.47], [4.62, 0.96, 5.99], [0.06, 1.52, 7.95], [9.72, 0.99, 2.27], [3.6, 4.98, 0.88], [8.62, 0.43, 4.34], [0.81, 9.31, 0.04], [4.24, 9.46, 5.13], [5.03, 9.68, 0.47], [5.12, 7.52, 6.84], [7.23, 1.89, 2.68], [2.46, 0.45, 4.3], [6.2, 2.8, 9.82], [6.81, 1.81, 5.14], [2.83, 8.8, 1.32], [5.25, 4.52, 8.12], [7.71, 6.98, 6.27], [6.64, 6.39, 8.41], [6.4, 3.94, 3.82], [5.34, 1.32, 0.97], [4.88, 1.96, 3.66], [9.31, 8.14, 0.18], [8.55, 0.8, 8.73], [0.96, 4.13, 4.95], [1.69, 3.25, 7.16], [9.1, 5.81, 7.92], [1.6, 8.23, 8.4], [2.65, 7.7, 6.35], [1.83, 10.6, 8.8], [4.07, 10.61, 2.58], [5.09, 3.37, 5.81]], "Ta": [[9.03, 3.21, 4.13], [7.51, 4.24, 6.45], [3.7, 4.57, 3.69], [8.13, 8.56, 8.63], [6.56, 10.13, 6.84], [4.53, 0.64, 8.97], [1.11, 5.74, 7.47], [1.34, 6.54, 4.54], [7.75, 4.45, 1.48], [0.29, 1.48, 5.29], [2.9, 2.3, 2.02], [0.11, 1.3, 10.58], [0.52, 7.6, 1.99], [8.59, 3.53, 9.23], [10.29, 7.97, 6.58]]}}, "density": {"method": "The volume that VASP's r²SCAN gave after the learned potential's quench.", "known_error": "Against 31 measured amorphous metals it was 3% high on average, and its root-mean-square error in a change was 9%.", "g_per_cm3": 10.1}}